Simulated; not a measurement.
{"fragment": "CHC(C)C", "formula": "C4H", "face": "Ni(111)", "about": "Part of a network of reactions for the thermal atomic layer deposition of Ni on itself. The slab was cut from the crystal at rev-vdW-DF2's lattice (a = 3.497 Å), and is 6.1 Å thick, with its lowest 50% of atoms held. It's a magnet in rev-vdW-DF2, with up to 0.7 μB on an atom, and the learned potentials that proposed its structures take no spin. In rev-vdW-DF2's tests of this slab with Cl, CO and an adatom, a finer k-mesh than the energies' moved an energy of adsorption by up to 0.01 eV (0.8%), a wider cell (where the site was the same) by 0.007 eV (0.4%), and more held layers by 0.01 eV (0.6%), where the percentages are of those energies' mean size. r²SCAN+rVV10 makes the clean slab a stronger magnet than rev-vdW-DF2 does (0.81 μB an atom against 0.65), and can stand apart on it: counted from CH₄ and H₂, it puts a C atom 0.48 eV higher, against at most 0.13 on the pure metals without spin.", "method": "Plane-wave PAW DFT. rev-vdW-DF2 made the structures and vibrations, from starts that learned potentials proposed, and r²SCAN+rVV10, optB88-vdW and RPBE are single points on those structures. optB88-vdW is close kin to rev-vdW-DF2, so their agreement shows little, and RPBE has no dispersion, so it binds large fragments too weakly. A star marks what is adsorbed. Each fragment is alone in its cell on a clean face, where a film that grows is crowded and rough. Energies are electronic, with no zero-point energy unless they say so. The slab is Ni64, with its lowest 32 atoms held, in a cell of 0.85 nm² by 22.5 Å, with a dipole correction. Its k-mesh is 2×2 shifted for structures and 3×3 shifted for energies, which are extrapolated from a Gaussian smearing of 0.2 eV. Each energy had a search for lower electronic states. rev-vdW-DF2's also tested for a magnet, and the other methods have spin only where it found one. Free molecules and solids were relaxed in rev-vdW-DF2 too, in cells and meshes of their own, and each method has one cutoff for them and the slab. Atoms count as bonded within 1.22 times the sum of their covalent radii plus 0.1 Å, and hollows of different stacking aren't told apart. Wavenumbers are with the slab held still, so by the reduced mass the stretch of a bond to one of its atoms is too low, by up to about half where that atom is much the lighter.", "search": "The learned potential PET-MAD relaxed 112 starts, which were made by docking it at random sites. It then tried 64 changes to the lowest. Another learned potential relaxed 144 more starts. DFT relaxed 3 of the proposed structures.", "known_errors": ["Against 9 binding energies of H, O and small molecules on Ru, Rh and Ir, derived from measurements, the mean absolute error was 0.33 eV (29% of the mean size) in rev-vdW-DF2, 0.49 (43%) in r²SCAN+rVV10, 0.33 (29%) in optB88-vdW and 0.29 (25%) in RPBE. In rev-vdW-DF2, all of them were too strong. RPBE's error is mostly that of NH₃ and two alkanes, which it binds too weakly or not at all. In rev-vdW-DF2, 7 differences between them of over 0.2 eV (0.61 on average) were 25% off, and 100% had the right sign. So rev-vdW-DF2 missed our pass mark (0.2 eV and 25%, with differences under 50% off and 85% right in sign). Trends between faces are barely tested. No measured case had a halogen, a precursor or a large ligand, or was on Mo or a compound.", "A random 75 early fragments were searched again, about three times as hard and from another seed. In rev-vdW-DF2 that found a state over 0.1 eV lower (3% of a mean formation energy) in 6 of them, by at most 0.8 eV. The larger ones among them had had about 50 to 65 starts on PET-MAD, where later ones have 112."], "first_starts_that_became_something_else_on_PET-MAD": {"CHCCC*": 11, "cyclo[C(C)CCH]*": 3, "CCHCC*": 3}, "formation_energy_eV": {"reaction": "4 CH4(g) → CHC(C)C* + 7.5 H2(g)", "rev-vdW-DF2": 6.73, "r²SCAN+rVV10": 7.6, "optB88-vdW": 6.86, "RPBE": 8.18, "range": "1.45 eV, 20% of their mean size (0.87 eV without RPBE)", "signs": "agree"}, "in_rev-vdW-DF2": {"bonded": "C to 3 Ni (×2); C to 1 Ni; C to 2 Ni", "bonds_to_the_slab_Å": {"C1–Ni(s)": [1.83, 1.87, 1.98], "C2–Ni(s)": [1.95], "C3–Ni(s)": [1.83, 1.87, 1.97], "C4–Ni(s)": [1.94, 1.95]}, "own_bonds_Å": {"C1–C2": 1.46, "C2–C3": 1.46, "C2–C4": 1.49, "C4–H5": 1.1}, "bader_charge_e": -1.06, "bader_charges_e": {"C1": -0.4, "C2": -0.05, "C3": -0.41, "C4": -0.29, "H5": 0.08}, "work_function_eV": {"clean": 5.33, "with_it": 5.28}, "d_band_centre_of_the_bonded_atoms_when_clean_eV": -1.46, "moment_of_the_cell_μB": {"clean": 41.45, "with_it": 38.29}, "largest_move_of_a_slab_atom_Å": 0.27, "wavenumbers_cm-1": "265 302 383 439 484 487 504 553 587 619 891 994 1048 1147 2982", "poses_and_their_eV_above_it_on_the_structures_mesh": [["C to 3 Ni (×2); C to 1 Ni; C to 2 Ni", 0.0], ["C to 3 Ni (×2); C to 1 Ni; C to 2 Ni", 0.06], ["C to 3 Ni (×4)", 0.21]], "structure_Å": "C1 0.00 0.00 1.21; C2 -1.18 0.72 1.68; C3 -2.36 0.01 1.20; C4 -1.18 2.20 1.60; H5 -1.15 2.83 2.50; Ni(s) -1.18 0.59 -0.27; Ni(s) 0.09 -1.54 0.16; Ni(s) 1.34 0.61 0.12; Ni(s) -3.71 0.61 0.11; Ni(s) -2.46 -1.54 0.16; Ni(s) -2.40 2.75 0.18; Ni(s) 0.03 2.74 0.17"}, "run_times": ["a search for a fragment's poses with the learned potential PET-MAD (69 atoms): 420 s on 16 vCPUs (Intel Xeon).", "relaxations with a learned potential, and not DFT (69 atoms): 11 s on one shared H100.", "rev-vdW-DF2 relaxation of a slab, 4 runs (64 to 69 atoms): 78 to 206 s each on 16 vCPUs (AMD EPYC).", "rev-vdW-DF2 single point on a slab, with a search for lower electronic states, 3 runs (64 to 69 atoms): 126 to 168 s each on 16 vCPUs (AMD EPYC, Intel Xeon).", "r²SCAN+rVV10 single point on a slab, with a search for lower electronic states, 2 runs (64 to 69 atoms): 550 to 1,468 s each on 16 vCPUs (Intel Xeon).", "optB88-vdW single point on a slab, with a search for lower electronic states, 2 runs (64 to 69 atoms): 158 to 212 s each on 16 vCPUs (AMD EPYC, Intel Xeon).", "RPBE single point on a slab, with a search for lower electronic states, 2 runs (64 to 69 atoms): 304 to 316 s each on 16 vCPUs (AMD EPYC, Intel Xeon).", "rev-vdW-DF2 force constants of an adsorbate by finite differences in the DFT code (69 atoms): 811 s on 16 vCPUs (Intel Xeon)."]}